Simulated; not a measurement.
{"formula": "CsPb3Cl7", "space_group": "C2/m", "property": "relaxed structure and formation energy", "method": {"name": "r²SCAN+rVV10", "program": "dft"}, "notes": ["A learned potential took the relaxation's first steps, and DFT finished it. No distortion of lower symmetry was looked for, except any that an order of spins or orbitals brings, so the crystal may be unstable against one.", "The values with spin–orbit coupling rest on a further run, with no atom moved. All the others leave it out. In our tests on four compounds of Pb, formation energies lay 0.12 eV per atom below measured enthalpies on average without the coupling, and 0.03 below with it.", "The hull is built from a list of measured and predicted phases of these elements, in the same method. Most of those were relaxed by a learned potential and then loosely by DFT, which in a few left the potential's cell as it was.", "Without spin–orbit coupling, which lowers free atoms of Tl, Pb, Bi and Po, the cohesive energy is too high.", "A label such as Pb1 counts that element's sites, in the structure's order.", "The formation energy is relative to bcc Cs, fcc Pb and Cl₂ molecules.", "Our list of phases has no other structure of this formula, so none was compared.", "Without spin–orbit coupling, the gap in r²SCAN+rVV10 of a halide of Tl or Pb is typically about 10% too narrow.", "With spin–orbit coupling a gap in r²SCAN+rVV10 is usually too narrow, so it needn't be nearer the real one than the gap without."], "structure": {"cell": {"a": 8.958, "b": 10.539, "c": 7.189, "beta": 104.72}, "sites": [["Cs", "2a", 0, 0, 0], ["Pb", "2b", 0, 0.5, 0], ["Pb", "4h", 0, 0.2705, 0.5], ["Cl", "2c", 0, 0, 0.5], ["Cl", "4i", 0.3496, 0, 0.3043], ["Cl", "8j", 0.185, 0.2981, 0.2206]], "relaxed_in": "r²SCAN+rVV10", "before_relaxation": {"source": "a calculated one from the Alexandria database", "space_group": "C2/m", "cell": {"a": 9.586, "b": 10.641, "c": 7.528, "beta": 110.27}, "sites": [["Cs", "2a", 0, 0, 0], ["Pb", "2b", 0, 0.5, 0], ["Pb", "4h", 0, 0.2704, 0.5], ["Cl", "2c", 0, 0, 0.5], ["Cl", "4i", 0.3598, 0, 0.28], ["Cl", "8j", 0.1701, 0.2937, 0.2376]]}}, "values": {"formation_energy_eV_per_atom": -1.589, "energy_above_hull_meV_per_atom": 54, "cohesive_energy_eV_per_atom": 3.34, "band_gap_eV": 3.47, "gap_is_direct": false, "least_direct_gap_eV": 3.63, "density_g_per_cm3": 5.07, "volume_Å3_per_atom": 29.84, "magnetic_order": "none", "formation_energy_with_spin_orbit_eV_per_atom": -1.503, "band_gap_with_spin_orbit_eV": 2.96, "least_direct_gap_with_spin_orbit_eV": 3.03, "dimensions_of_bonding": 3, "is_polar": false, "nearest_neighbours_Å": {"Pb–Cl": 2.85, "Cs–Cl": 3.33}, "neighbours": {"Cs": "12 Cl at 3.33 to 4.16 Å [distorted CsCl₁₂ icosahedron]", "Pb1": "6 Cl (2 at 2.85 and 4 at 2.91 Å) [PbCl₆ octahedron, angles 84 to 96°]", "Pb2": "7 Cl at 2.85 to 3.10 Å [PbCl₇ pentagonal bipyramid]", "Cl1": "2 Pb at 2.85 Å (180° apart) and 2 Cs at 3.59 Å", "Cl2": "3 Pb (1 at 2.85 and 2 at 2.95 Å) and 1 Cs at 3.33 Å", "Cl3": "3 Pb (1 at 2.91, 1 at 2.92 and 1 at 3.10 Å) and 2 Cs at 3.71 and 4.16 Å"}, "lowest_mixture_of_other_formulas": [{"formula": "CsPb2Cl5", "space_group": "I4/mcm", "share_of_atoms": 0.727, "formation_energy_eV_per_atom": -1.71, "structure_is_from": "the Materials Project"}, {"formula": "PbCl2", "space_group": "Pnma", "share_of_atoms": 0.273, "formation_energy_eV_per_atom": -1.464, "structure_is_from": "the Materials Project"}], "energy_above_that_mixture_meV_per_atom": 54}, "notes_on_the_results": {"notes": ["Through its 6 Cl, Pb1 shares edges with 4 Pb, and corners with 4 Pb (Pb–Cl–Pb 145°). Through its 7 Cl, Pb2 shares edges with 5 Pb, and corners with 3 Pb. That count leaves out Cs.", "No moments survive from a start with parallel spins.", "The band gap is indirect, from a point near k = (0.35, 0, 0.15) to a point near k = (0.01, 0.42, 0.49). The least direct gap lies at the zone-boundary point k = (0.5, 0.5, 0). Here k is in the reciprocal axes of the conventional cell."], "on_the_method": {"known_error": "On compounds with a large volume per atom in our tests, it missed measured formation enthalpies by 0.06 eV per atom and volumes by 1.7% on average. Its competing phases and elements may have used any of our builds. Put on one zero, their energies agreed within 0.13 meV per atom in nine of ten, but about one magnetic run in fifty ended in another state."}}, "run_times": {"relaxation_and_ground_state": ["The learned potential PET-MAD, first guess at the structure, which DFT may not use (11 atoms): 21 s on 4 vCPUs (Intel Xeon).", "r²SCAN+rVV10 single point, 2 runs (11 atoms): 7 s (24 k-points) and 14 s (36 k-points, spin-polarised) on 4 vCPUs (AMD EPYC).", "r²SCAN+rVV10 single point (11 atoms, 147 k-points): 4 s on 16 vCPUs (AMD EPYC).", "r²SCAN+rVV10 relaxation (11 atoms, 36 k-points, 6 steps): 12 s on 16 vCPUs (AMD EPYC).", "r²SCAN+rVV10 single point with band energies, 3 runs (11 atoms, 36 k-points): from 5 s (bands at 41 k-points) to 12 s (bands at 59 k-points) on 16 vCPUs, summing to 25 s.", "r²SCAN+rVV10+SOC single point with band energies, 2 runs (11 atoms, 24 k-points): 7 s (bands at 12 k-points) and 12 s (with a search for the band edges over many further k-points) on 16 vCPUs (Intel Xeon).", "Together these used 19 vCPU-minutes."]}}